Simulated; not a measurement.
{"formula": "Cu12Sb4S13", "space_group": "I-43m", "property": "relaxed structure and ground state", "method": {"name": "vdW-DF3-opt2", "program": "VASP 6.6.1", "in_general": "The crystal is relaxed with density functional theory in VASP, a plane-wave PAW code, using vdW-DF3-opt2, a nonlocal van der Waals functional, with spin. DFT starts from a learned potential's guess (PET-MAD or PET-OMat) where that lies near the starting structure, and from the starting structure too where the guess goes far. A few collinear magnetic orders are tried wherever a moment survives, and the relaxation keeps the starting symmetry unless such an order lowers it. All this is at 0 K, for perfectly ordered crystals, without zero-point energy, spin–orbit coupling or a Hubbard U. VASP gives the energies, forces and stresses, and our own optimiser moves the atoms and the cell, with the stress corrected for the finite cutoff."}, "values": {"volume_Å3_per_atom": 18.84, "density_g_per_cm3": 5.06, "formation_energy_eV_per_atom": -0.271, "band_gap_eV": 0.0, "magnetic_order": "none"}, "structure": {"cell": {"a": 10.3}, "sites": [["Cu", "12d", 0.25, 0.5, 0], ["Cu", "12e", 0.2222, 0, 0], ["Sb", "8c", 0.2257, 0.2257, 0.2257], ["S", "2a", 0, 0, 0], ["S", "24g", 0.1164, 0.1164, 0.6347]], "relaxed_in": "vdW-DF3-opt2", "starting_structure": "a measured one from the Crystallography Open Database", "before_relaxation": {"space_group": "I-43m", "cell": {"a": 10.329}, "sites": [["Cu", "12d", 0.25, 0.5, 0], ["Cu", "12e", 0.2178, 0, 0], ["Sb", "8c", 0.2313, 0.2313, 0.2313], ["S", "2a", 0, 0, 0], ["S", "24g", 0.116, 0.116, 0.6369]]}}, "measured": ["Measured at 295 K: a = 10.329 Å (Pfitzner et al., Acta Crystallographica B, 1997; COD 2101864). The relaxed volume is 0.8% smaller. In the measured cell, the relaxed fractional coordinates put every atom within 0.10 Å of its measured place."], "notes_on_the_results": {"notes": ["Relaxed Cu₁₂Sb₄S₁₃: space group I-43m, 29 atoms in the primitive cell, 18.84 Å³ per atom, 5.06 g/cm³", "Neighbours: Cu1 has 4 S at 2.29 Å [CuS₄ tetrahedron]. Cu2 has 3 S (2 at 2.25 and 1 at 2.29 Å) [distorted CuS₃ trigonal plane]. Sb has 3 S at 2.48 Å [SbS₃ trigonal pyramid]. S1 has 6 Cu at 2.29 Å. S2 has 3 Cu (1 at 2.25 and 2 at 2.29 Å) and 1 Sb at 2.48 Å. The shortest Cu–Cu distance is 3.24 Å and Cu–Sb 3.29 Å.", "Formation energy: −0.271 eV per atom, from fcc Cu (space group Fm-3m), rhombohedral Sb (space group R-3m) and orthorhombic S₈ (space group Fddd).", "Magnetism: no moments. No lower state came from starting with parallel spins.", "Band gap (vdW-DF3-opt2): none, so it is a metal. Its Fermi level lies about 0.1 eV below a gap of about 1.0 eV, with 2 holes between them for every 29 atoms. The density of states at the Fermi level, averaged over about 0.1 eV, is 0.86 per eV per atom."]}, "run_times": {"this_calculation": ["VASP, vdW-DF3-opt2 single point, 4 runs (29 atoms): from 1.8 min (4×4×4 k-mesh, light settings) to 3.2 min (4×4×4 k-mesh, spin-polarised, light settings) on 32 vCPUs, summing to 10 min.", "The learned potential PET-OMat, finite-difference Hessian to precondition DFT's relaxation (29 atoms): 7 s on 4 vCPUs (Intel Xeon).", "VASP, vdW-DF3-opt2 relaxation (29 atoms, 32 k-points, 3 steps): 6.2 min on 32 vCPUs (Intel Xeon).", "VASP, vdW-DF3-opt2 single point with band energies (29 atoms, 5×5×5 k-mesh, bands at 19 k-points): 4.8 min on 32 vCPUs (Intel Xeon).", "Together these used 11 vCPU-hours."]}}